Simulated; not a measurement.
{"formula": "K2MnU3O11", "space_group": "R-3c", "property": "refractive index and optical absorption", "method": {"name": "r²SCAN+U by independent particles, moved to HSE06's gap, without excitons, local fields, phonons or spin–orbit coupling", "program": "dft", "known_error": "We have no test on magnets, and in our tests on 54 other crystals with direct gaps over 1.2 eV, it missed the refractive index measured below the gap by 3% on average."}, "notes": ["Spin–orbit coupling, which is left out, narrows the band gap by an estimated 0.34 eV, and may move the onsets by as much. A solar cell's efficiency could be far from this one.", "The onsets share the error of HSE06's gap. In our tests on eight chalcogenides of divalent manganese, HSE06 missed the measured gap by 0.3 eV on average, and was about 1 eV too narrow in the one oxide.", "The remaining notes are on the crystal's structure and ground state.", "In our tests on oxides of divalent Mn or Ni, the gap in r²SCAN with a U was mostly too narrow, by up to 1.8 eV.", "With spin–orbit coupling a gap in r²SCAN+U is usually too narrow, so it needn't be nearer the real one than the gap without.", "r²SCAN+U can choose the wrong magnetic order, or give one to a crystal that really has none."], "caution": "The crystal's structure or ground state is in some doubt; see the notes after the results.", "structure": {"cell": {"a": 6.841, "c": 36.893}, "sites": [["K", "12c", 0, 0, 0.1715], ["Mn", "6b", 0, 0, 0], ["U", "18e", 0.364, 0, 0.25], ["O", "12c", 0, 0, 0.0948], ["O", "18e", 0.7482, 0, 0.25], ["O", "36f", 0.0185, 0.2796, 0.5323]], "relaxed_in": "r²SCAN+U (U = 1.7 eV on Mn and 1 eV on uranium)", "starting_structure": "a measured one from the Crystallography Open Database"}, "values": {"refractive_index_at_long_wavelengths": 2.12, "electronic_permittivity": 4.5, "refractive_index_at_589_nm": 2.22, "refractive_index_at_589_nm_by_polarisation": {"across c": 2.23, "along c": 2.21}, "birefringence_at_long_wavelengths": 0.033, "birefringence_at_589_nm": 0.016, "abbe_number": 14, "onset_of_direct_absorption_at_1_per_μm_eV": 3.11, "onset_above_band_gap_eV": 0.02, "onset_of_direct_absorption_at_10_per_μm_eV": 3.72, "direct_absorption_at_589_nm_per_μm": 0, "efficiency_of_an_ideal_solar_cell_0.5_μm_thick_by_direct_absorption_percent": 3.3}, "ground_state": {"method": "r²SCAN+U", "program": "dft", "energy_above_hull_meV_per_atom": 0, "magnetic_order": "ferromagnetic"}, "notes_on_the_results": {"notes": ["Every transition is moved up by 1.18 eV, which makes the least direct gap 3.11 eV, as in HSE06. That is also its band gap, to within 0.02 eV.", "The transition across r²SCAN+U's least direct gap, at Γ, is weak: its Kane energy 2|p|²/m is 0.14 eV, as a mean over polarisations (0.21 across c and 0.00 along c). Several states lie at each end, and the Kane energy is summed over those at one end. The first transition at that point whose mean Kane energy is 1 eV or more lies 0.58 eV higher.", "Some polarisation reaches 1 per μm at 3.11 eV, and at 3.26 eV all of them do, a spread of 0.16 eV. By axis, it is first reached at 3.11 eV across c and 3.26 eV along c.", "Up to 10 eV, the mean ε₂, smoothed, has 5 peaks, of which the lowest in energy and the most prominent are 4.3 at 4.6 eV, 3.3 at 6.1 eV, 3.3 at 7.6 eV and 3.4 at 9.7 eV.", "Sunlight (AM1.5G) offers 1.4 mA/cm² above the band gap of 3.09 eV, of which a film 500 nm thick on a mirror, with no reflection at its front, absorbs 1.3. With only the radiative loss of a perfect absorber with that gap, a film's efficiency would be 3.3%.", "In a magnet one shift for all transitions is crude, and those within an ion's own shell, which colour many such crystals, are missing. If p, d or f levels of uranium form a band edge, spin–orbit coupling mixes them, which can brighten a weak or forbidden transition, though not one that parity forbids, and can shrink the spread between polarisations. r²SCAN+U misplaces the f levels of uranium, so the transitions from or to them are unreliable.", "The remaining notes are on the crystal's structure and ground state.", "The ground state's band edges weren't searched for again with spin–orbit coupling, so its gap with that may be too wide."]}, "run_times": {"this_property": ["HSE06 single point with band energies (34 atoms, 16 k-points, bands at 3 k-points, spin-polarised): 7.7 min on 16 vCPUs (AMD EPYC).", "r²SCAN+U single point with independent-particle optics, 2 runs (34 atoms, 128 k-points, spin-polarised): 68 s (1 k-point for the optics, 131 empty bands) and 58 min (187 empty bands) on 16 vCPUs (AMD EPYC).", "Together these used 18 vCPU-hours."]}}